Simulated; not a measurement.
{"formula": "RbTaO3", "space_group": "C2/m", "property": "spin–orbit splittings at the band edges", "method": {"name": "r²SCAN with spin–orbit coupling", "program": "dft", "known_error": "In our tests on 11 semiconductors with no atom heavier than tellurium, r²SCAN's split-off energies were typically 5% under the measured ones (in Carrier and Wei, arXiv:cond-mat/0403409), while its gaps are usually too narrow, and its spin splittings have had only one test against measurement (Sakano et al., arXiv:1205.3005)."}, "notes": ["The bands, and so the gap, were made self-consistent with spin–orbit coupling, with no atom moved.", "The crystal has an inversion, which with time reversal keeps every level twofold, so no band's spins are split.", "Coordinates of k are in the reciprocal axes of the conventional cell.", "The remaining notes are on the crystal's structure and ground state.", "In a wide-gap oxide of Ti, V, Nb, Ta, Mo or W, the gap in r²SCAN is typically 0 to 15% below the measured edge of absorption, by our tests."], "structure": {"cell": {"a": 9.614, "b": 8.52, "c": 8.169, "beta": 95.06}, "sites": [["Rb", "4g", 0, 0.234, 0], ["Rb", "4i", 0.3382, 0, 0.2608], ["Ta", "4h", 0, 0.1894, 0.5], ["Ta", "4i", 0.2604, 0, 0.6959], ["O", "4i", 0.1227, 0, 0.448], ["O", "4i", 0.3315, 0, 0.909], ["O", "8j", 0.1135, 0.34, 0.3977], ["O", "8j", 0.1197, 0.1672, 0.7111]], "relaxed_in": "r²SCAN", "starting_structure": "a measured one from the Crystallography Open Database"}, "values": {"r²SCAN_gap_without_the_coupling_eV": 4.12, "r²SCAN_gap_with_the_coupling_eV": 4.09, "valence_top_at": "near k = (0, 0.42, 0)", "conduction_bottom_at": "zone-boundary point k = (1, 0, 0)", "valence_spin_splitting_meV": 0, "valence_spin_splitting_coefficient_α_eV_Å": 0, "conduction_spin_splitting_meV": 0, "conduction_spin_splitting_coefficient_α_eV_Å": 0}, "ground_state": {"method": "r²SCAN", "program": "dft", "energy_above_hull_meV_per_atom": 0, "magnetic_order": "none"}, "notes_on_the_results": {"notes": ["Without the coupling, neither edge is a threefold level that lies clear of the other bands, so no split-off energy is given."]}, "run_times": {"this_property": ["r²SCAN+SOC single point with band energies (20 atoms, 32 k-points, with a search for the band edges over many further k-points): 18 s on 16 vCPUs (AMD EPYC)."]}}